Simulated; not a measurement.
{"molecule": "HfMeCl3", "what": "How trichloro(methyl)hafnium ionises, takes up an electron and breaks into ions, in the gas", "formula": "CH3Cl3Hf", "ligands": {"Me": "methyl"}, "about": "Each species is calculated as one molecule in vacuum, in its lowest form found. Molecules are chosen to fill series, and some have never been made.", "series": ["The ions of MMeCl3, in the gas", "The ions of HfCl3X, in the gas", "The ions of HfMeX3, in the gas", "The ions of HfMe₄₋ₙClₙ, in the gas", "The ions of HfMeClₙ, in the gas", "Ions by the loss of Me from MMeCl3, in the gas", "Ions by the loss of X from HfCl3X, in the gas", "Ions by the loss of Me from HfMeX3, in the gas", "Ions by the loss of Me from HfMeClₙ, in the gas", "Ions by the loss of Cl from MMeCl3, in the gas", "Ions by the loss of Cl from HfCl3X, in the gas", "Ions by the loss of X from HfMeX3, in the gas", "Ions by the loss of Cl from HfMeClₙ, in the gas"], "method": {"program": "PySCF 2.15.1, with density fitting. Our own code converges most of its orbitals, by direct minimisation, moves the atoms, and does some of its sums in a faster order.", "structures": "Relaxed in ωB97X-D3(BJ) and def2-TZVP (def2-SVP on C and H past 12 atoms), with core potentials beyond Kr, and with diffuse s and p functions for an anion. Differences of its forces gave the harmonic vibrations. Hirshfeld's charges and spins rest on spherical, spin-restricted Hartree–Fock atoms in their ground configurations, with fractional fillings.", "search": "A neutral's shapes, conformers and spins were searched with the learned potential OrbMol-v2, and then with DFT. Each ion was relaxed in its likely spins, first in def2-SVP, from the neutral's structure, from forms that the potential proposed and, with up to 8 atoms, from stretched and bent ones. It's the lowest form that any start reached, even if its bonds changed. Other isomers weren't searched for, and may lie lower.", "energies": "Differences of single points on those structures, with all electrons and scalar relativity (X2C), in x2c-TZVPPall with diffuse s, p and d functions (on H, x2c-TZVPall with a diffuse s). Each electronic state is the lowest found in ωB97X-D3(BJ), and the other methods start from it. Open shells are unrestricted, and so is a singlet where that was found to lower it. The main method is ωB97M-V, whose VV10 term is added after convergence, and B2GP-PLYP is a double hybrid. Each species has the spin that is lowest in ωB97M-V, unless all three other functionals put another lower. PBE0, and r²SCAN more so, tend to spread a hole or an extra electron too widely, which makes such ions too stable. An anion counts only if it holds its electron, in ωB97M-V and at its own structure, since the energy of one that doesn't depends on the basis.", "CCSD(T)": "On BHandHLYP's determinant of the same state, in x2c-QZVPPall with diffuse s to f functions (on H, x2c-TZVPPall with diffuse s and p). The empty orbitals are cut to the natural ones with fillings over about 10⁻⁴, and MP2 adds the rest. The valence is correlated, with the outer core of groups 1 to 12 and the filled d shell of groups 13 and 14. It isn't extrapolated to a complete basis.", "shared_terms": "Every method's value includes the same spin–orbit shift, from two-component X2C with Boettger's screening, in a split-valence basis, with 30% exact and 70% non-collinear Slater exchange, whose spin part is scaled where a transition metal's spin would otherwise change. In tests that scaling itself lowered a state by up to 0.14 eV (2% of an ionisation energy), and which states had it isn't recorded. The shift can also miss much of a degenerate level's lowering, which matters most in small radicals of heavy metals. Adiabatic values and thresholds are for 0 K, with the same unscaled zero-point energies. Vertical ones have none. An affinity is positive where the anion lies below the neutral.", "neutrals_whose_search_was_refined_in_PBE0-D3(BJ)_in_dft": ["HfMeCl3", "HfCl3", "CH3", "HfMeCl2"]}, "checks_against_measurements": ["On 24 measured vertical ionisation energies of transition metals' compounds (d⁰ and d¹⁰ halides and oxides, metallocenes and two carbonyls), ωB97M-V is off by a mean of 0.22 eV (2.3%), which passes the limit of 5% that was set beforehand, as do its trends. It had no case like this one, so this counts as unchecked.", "On 23 measured adiabatic ionisation energies of transition metals' compounds (small oxides, carbonyls, Cp compounds and three monofluorides), ωB97M-V is off by a mean of 0.22 eV (2.9%), which passes the limit of 5% that was set beforehand, as do its trends. It had no case like this one, so this counts as unchecked.", "On 36 measured adiabatic electron affinities of transition metals' compounds (mostly oxides and carbonyls, with only two halides), ωB97M-V is off by a mean of 0.20 eV (9.8%), which passes the limit of 12% that was set beforehand, as do its trends. It had no case like this one, so this counts as unchecked.", "On 14 measured vertical detachment energies (two thirds of them of metal halides' closed-shell anions), ωB97M-V is off by a mean of 0.13 eV (2.7%), but that is too few to judge. It gave no value for 1 more. Its mean signed error is -2.0%, and its largest is 0.22 eV. Its differences between related molecules are 17% off, and 5 of the 5 that are clearly not zero have the right sign. The other methods' mean errors are PBE0-D3(BJ) 11.1% on 14, r²SCAN-D4 15.0% on 14, B2GP-PLYP-D3(BJ) 5.4% on 14, CCSD(T) 1.2% on 14.", "On 16 measured thresholds of dissociative ionisation (of halomethanes, three hydrides and three carbonyls), ωB97M-V is off by a mean of 0.25 eV (2.1%), which passes the limit of 3% that was set beforehand, as do its trends. It had no case like this one, so this counts as unchecked.", "Vertical affinities and the other thresholds have no check of their own."], "check_of_the_search": "120 of these molecules, of up to 25 atoms, were drawn at random and calculated again from other starts, with twice the search. Of 63 main-group ones, 59 kept their ionisation energies and adiabatic affinity within 0.05 eV (about 0.5% of an ionisation energy), and in 1 a value changed by over 0.2 eV or only one search found the ion. Of 57 with a transition metal, 54 kept their ionisation energies and adiabatic affinity within 0.05 eV (about 0.5% of an ionisation energy), and in none a value changed by over 0.2 eV or only one search found the ion.", "check_in_a_second_code": "Psi4 1.11 repeated ωB97M-V's single points for 56 small molecules drawn at random, from its own first guess and with no search for the electronic state. Of 99 adiabatic ionisation energies and affinities, 88 agree within 0.02 eV (about 0.2% of an ionisation energy, or 1% of an affinity), and 9 differ by over 0.1 eV. In 8 of those Psi4's total energies are the higher, as they would be if it stopped in a higher state. The median difference is 0.3 meV. ", "ionisation": {"vertical_ionisation_energy": {"eV": {"ωB97M-V": 10.79, "PBE0-D3(BJ)": 10.6, "r²SCAN-D4": 10.44, "B2GP-PLYP-D3(BJ)": 10.66, "CCSD(T)": 10.72}, "agreement": "They agree on its sign, and span 0.35 eV (3% of ωB97M-V's).", "of_which_eV": {"spin–orbit": 0.0}}, "adiabatic_ionisation_energy": {"eV": {"ωB97M-V": 9.82, "PBE0-D3(BJ)": 9.69, "r²SCAN-D4": 9.6, "B2GP-PLYP-D3(BJ)": 9.72, "CCSD(T)": 9.78}, "agreement": "They agree on its sign, and span 0.22 eV (2% of ωB97M-V's).", "of_which_eV": {"zero-point": -0.05, "spin–orbit": 0.0}}, "the_ion's_relaxation_from_the_neutral's_structure_in_ωB97M-V_eV": -0.92, "the_orbital_that_is_emptied_in_ωB97M-V": {"percent_on": {"C 2p": 68, "Hf 5d": 14, "H 1s": 4}, "rms_radius_Å": 1.4, "without_that_electron_it_is_a": "doublet"}}, "attachment": {"vertical_electron_affinity": {"eV": {"ωB97M-V": 0.2, "PBE0-D3(BJ)": 0.2, "r²SCAN-D4": 0.21, "B2GP-PLYP-D3(BJ)": 0.04, "CCSD(T)": 0.06}, "agreement": "They leave its sign open, as one is within 0.05 eV of zero, and span 0.17 eV (85% of ωB97M-V's).", "of_which_eV": {"spin–orbit": 0.05}}, "adiabatic_electron_affinity": {"eV": {"ωB97M-V": 0.79, "PBE0-D3(BJ)": 0.75, "r²SCAN-D4": 0.76, "B2GP-PLYP-D3(BJ)": 0.71, "CCSD(T)": 0.78}, "agreement": "They agree on its sign, and span 0.08 eV (10% of ωB97M-V's).", "of_which_eV": {"zero-point": 0.03, "spin–orbit": -0.02}}, "anion's_vertical_detachment_energy": {"eV": {"ωB97M-V": 1.89, "PBE0-D3(BJ)": 1.89, "r²SCAN-D4": 1.92, "B2GP-PLYP-D3(BJ)": 1.82, "CCSD(T)": 1.84}, "agreement": "They agree on its sign, and span 0.10 eV (5% of ωB97M-V's).", "of_which_eV": {"spin–orbit": 0.01}}, "the_ion's_relaxation_from_the_neutral's_structure_in_ωB97M-V_eV": -0.63, "the_extra_electron's_orbital_in_the_relaxed_anion_in_ωB97M-V": {"percent_on": {"Hf 5d": 64, "Hf 6s": 19, "Cl 3p": 7, "beyond the free atoms' filled and partly filled shells": 9}, "rms_radius_Å": 1.8, "without_that_electron_it_is_a": "singlet"}}, "breaking": {"a_threshold_is": "The least energy that an electron has to bring, for two parts at rest in their lowest forms. An ion can appear later than that, since no barrier or rate of breaking is calculated, and attachment happens only at the molecule's resonances, which aren't calculated either. A negative threshold means that the step gives out energy. To break a bond into neutrals or an ion pair, an electron usually has to excite the molecule first, which can take several eV more than the energy given. Only the breaks that are listed were calculated, and another, such as one within a ligand or the loss of H2 or HX, may need less.", "breaks": [{"parts": [{"species": "HfCl3", "name": "hafnium trichloride", "spins": {"HfCl3": "doublet", "HfCl3⁺": "singlet", "HfCl3⁻": "singlet"}, "in_ωB97M-V_eV": {"adiabatic ionisation energy": 7.78, "adiabatic electron affinity": 1.34}}, {"species": "CH3", "name": "methyl radical", "spins": {"CH3": "doublet", "CH3⁺": "singlet", "CH3⁻": "singlet"}, "in_ωB97M-V_eV": {"adiabatic ionisation energy": 9.74, "adiabatic electron affinity": 0.05}}], "thresholds": [{"bond dissociation energy at 0 K": "HfMeCl3 → HfCl3 + CH3", "eV": {"ωB97M-V": 3.41, "PBE0-D3(BJ)": 3.31, "r²SCAN-D4": 3.2, "B2GP-PLYP-D3(BJ)": 3.36, "CCSD(T)": 3.34}, "agreement": "They agree on its sign, and span 0.21 eV (6% of ωB97M-V's).", "of_which_eV": {"zero-point": -0.14, "spin–orbit": 0.03}}, {"dissociative ionisation": "e⁻ + HfMeCl3 → HfCl3⁺ + CH3 + 2 e⁻", "eV": {"ωB97M-V": 11.19, "PBE0-D3(BJ)": 11.06, "r²SCAN-D4": 10.97, "B2GP-PLYP-D3(BJ)": 11.11, "CCSD(T)": 11.14}, "agreement": "They agree on its sign, and span 0.22 eV (2% of ωB97M-V's).", "of_which_eV": {"zero-point": -0.12, "spin–orbit": 0.02}, "dissociation_energy_of_HfMeCl3⁺_into_these_in_ωB97M-V_eV": 1.37}, {"dissociative ionisation": "e⁻ + HfMeCl3 → HfCl3 + CH3⁺ + 2 e⁻", "eV": {"ωB97M-V": 13.15, "PBE0-D3(BJ)": 13.3, "r²SCAN-D4": 13.35, "B2GP-PLYP-D3(BJ)": 13.13, "CCSD(T)": 13.14}, "agreement": "They agree on its sign, and span 0.22 eV (2% of ωB97M-V's).", "of_which_eV": {"zero-point": -0.1, "spin–orbit": 0.03}, "dissociation_energy_of_HfMeCl3⁺_into_these_in_ωB97M-V_eV": 3.32}, {"dissociative attachment": "e⁻ + HfMeCl3 → HfCl3⁻ + CH3", "eV": {"ωB97M-V": 2.07, "PBE0-D3(BJ)": 2.12, "r²SCAN-D4": 2.09, "B2GP-PLYP-D3(BJ)": 2.03, "CCSD(T)": 1.89}, "agreement": "They agree on its sign, and span 0.23 eV (11% of ωB97M-V's).", "of_which_eV": {"zero-point": -0.15, "spin–orbit": 0.02}, "dissociation_energy_of_HfMeCl3⁻_into_these_in_ωB97M-V_eV": 2.86}, {"dissociative attachment": "e⁻ + HfMeCl3 → HfCl3 + CH3⁻", "eV": {"ωB97M-V": 3.36, "PBE0-D3(BJ)": 3.39, "r²SCAN-D4": 3.33, "B2GP-PLYP-D3(BJ)": 3.4, "CCSD(T)": 3.28}, "agreement": "They agree on its sign, and span 0.12 eV (4% of ωB97M-V's).", "of_which_eV": {"zero-point": -0.17, "spin–orbit": 0.03}, "dissociation_energy_of_HfMeCl3⁻_into_these_in_ωB97M-V_eV": 4.15}, {"ion pair": "e⁻ + HfMeCl3 → HfCl3⁺ + CH3⁻ + e⁻", "eV": {"ωB97M-V": 11.14, "PBE0-D3(BJ)": 11.14, "r²SCAN-D4": 11.1, "B2GP-PLYP-D3(BJ)": 11.16, "CCSD(T)": 11.08}, "agreement": "They agree on its sign, and span 0.08 eV (1% of ωB97M-V's).", "of_which_eV": {"zero-point": -0.15, "spin–orbit": 0.02}}]}, {"parts": [{"species": "HfMeCl2", "name": "dichloro(methyl)hafnium", "spins": {"HfMeCl2": "doublet", "HfMeCl2⁺": "singlet", "HfMeCl2⁻": "singlet"}, "in_ωB97M-V_eV": {"adiabatic ionisation energy": 7.26, "adiabatic electron affinity": 1.03}}, {"species": "Cl", "name": "chlorine atom", "spins": {"Cl": "doublet", "Cl⁺": "triplet", "Cl⁻": "singlet"}, "in_ωB97M-V_eV": {"adiabatic ionisation energy": 12.99, "adiabatic electron affinity": 3.59}}], "thresholds": [{"bond dissociation energy at 0 K": "HfMeCl3 → HfMeCl2 + Cl", "eV": {"ωB97M-V": 5.42, "PBE0-D3(BJ)": 5.36, "r²SCAN-D4": 5.43, "B2GP-PLYP-D3(BJ)": 5.45, "CCSD(T)": 5.4}, "agreement": "They agree on its sign, and span 0.09 eV (2% of ωB97M-V's).", "of_which_eV": {"zero-point": -0.06, "spin–orbit": -0.02}}, {"dissociative ionisation": "e⁻ + HfMeCl3 → HfMeCl2⁺ + Cl + 2 e⁻", "eV": {"ωB97M-V": 12.68, "PBE0-D3(BJ)": 12.58, "r²SCAN-D4": 12.67, "B2GP-PLYP-D3(BJ)": 12.69, "CCSD(T)": 12.69}, "agreement": "They agree on its sign, and span 0.11 eV (1% of ωB97M-V's).", "of_which_eV": {"zero-point": -0.03, "spin–orbit": -0.04}, "dissociation_energy_of_HfMeCl3⁺_into_these_in_ωB97M-V_eV": 2.86}, {"dissociative ionisation": "e⁻ + HfMeCl3 → HfMeCl2 + Cl⁺ + 2 e⁻", "eV": {"ωB97M-V": 18.41, "PBE0-D3(BJ)": 18.34, "r²SCAN-D4": 18.46, "B2GP-PLYP-D3(BJ)": 18.34, "CCSD(T)": 18.3}, "agreement": "They agree on its sign, and span 0.16 eV (1% of ωB97M-V's).", "of_which_eV": {"zero-point": -0.06, "spin–orbit": 0.0}, "dissociation_energy_of_HfMeCl3⁺_into_these_in_ωB97M-V_eV": 8.59}, {"dissociative attachment": "e⁻ + HfMeCl3 → HfMeCl2⁻ + Cl", "eV": {"ωB97M-V": 4.39, "PBE0-D3(BJ)": 4.44, "r²SCAN-D4": 4.58, "B2GP-PLYP-D3(BJ)": 4.39, "CCSD(T)": 4.21}, "agreement": "They agree on its sign, and span 0.37 eV (8% of ωB97M-V's).", "of_which_eV": {"zero-point": -0.08, "spin–orbit": -0.03}, "dissociation_energy_of_HfMeCl3⁻_into_these_in_ωB97M-V_eV": 5.18}, {"dissociative attachment": "e⁻ + HfMeCl3 → HfMeCl2 + Cl⁻", "eV": {"ωB97M-V": 1.84, "PBE0-D3(BJ)": 1.84, "r²SCAN-D4": 1.86, "B2GP-PLYP-D3(BJ)": 1.95, "CCSD(T)": 1.88}, "agreement": "They agree on its sign, and span 0.11 eV (6% of ωB97M-V's).", "of_which_eV": {"zero-point": -0.06, "spin–orbit": 0.02}, "dissociation_energy_of_HfMeCl3⁻_into_these_in_ωB97M-V_eV": 2.63}, {"ion pair": "e⁻ + HfMeCl3 → HfMeCl2⁺ + Cl⁻ + e⁻", "eV": {"ωB97M-V": 9.09, "PBE0-D3(BJ)": 9.06, "r²SCAN-D4": 9.1, "B2GP-PLYP-D3(BJ)": 9.18, "CCSD(T)": 9.17}, "agreement": "They agree on its sign, and span 0.12 eV (1% of ωB97M-V's).", "of_which_eV": {"zero-point": -0.03, "spin–orbit": 0.0}}]}], "notes": ["In ωB97M-V the lowest dissociative ionisation here is e⁻ + HfMeCl3 → HfCl3⁺ + CH3 + 2 e⁻, at 11.19 eV. It's the lowest in the other methods too.", "In ωB97M-V the lowest dissociative attachment here is e⁻ + HfMeCl3 → HfMeCl2 + Cl⁻, at 1.84 eV. It's the lowest in the other methods too."]}, "structures": [{"species": "HfMeCl3", "spin": "singlet", "in_ωB97X-D3(BJ)": {"parts": [{"part": "Hf", "count": 1, "Hirshfeld_charge_e": 0.69}, {"part": "Me", "count": 1, "distances_Å": {"Hf–C": 2.176}, "Hirshfeld_charge_e": -0.15}, {"part": "Cl", "count": 3, "distances_Å": {"Hf–Cl": 2.328}, "Hirshfeld_charge_e": -0.18}], "angles_degrees": {"C–Hf–Cl": [106], "Cl–Hf–Cl": [113]}, "zero_point_energy_eV": 1.038, "harmonic_wavenumbers_cm⁻¹": "93 94 95 107 126 128 385 393 393 522 523 531 1216 1428 1428 3034 3120 3121", "atoms_Å": "Hf 0.000 0.000 0.000; C -1.257 -1.347 -1.159; H -1.989 -0.787 -1.752; H -1.805 -2.034 -0.504; H -0.652 -1.948 -1.848; Cl -1.453 1.222 1.347; Cl 1.430 -1.369 1.224; Cl 1.114 1.319 -1.562"}}, {"species": "HfMeCl3⁺", "spin": "doublet", "⟨S²⟩_in_ωB97M-V": 0.75, "starts_relaxed": {"by the learned potential": 20, "by DFT": 8}, "in_ωB97X-D3(BJ)": {"parts": [{"part": "Hf", "count": 1, "Hirshfeld_charge_e": 0.82, "Hirshfeld_spin": 0.21}, {"part": "Me", "count": 1, "distances_Å": {"Hf–C": 2.5}, "Hirshfeld_charge_e": 0.37, "Hirshfeld_spin": 0.78}, {"part": "Cl", "count": 3, "distances_Å": {"Hf–Cl": 2.272}, "Hirshfeld_charge_e": -0.06, "Hirshfeld_spin": 0.0}], "angles_degrees": {"C–Hf–Cl": [104, 105], "Cl–Hf–Cl": [114]}, "zero_point_energy_eV": 0.984, "harmonic_wavenumbers_cm⁻¹": "68 75 75 81 103 105 242 251 285 429 444 444 1030 1385 1387 3041 3215 3219", "atoms_Å": "Hf 0.000 0.000 0.000; C -1.484 -1.581 -1.244; H -2.007 -0.812 -1.816; H -1.975 -2.015 -0.372; H -0.671 -2.132 -1.722; Cl -1.418 1.315 1.193; Cl 1.315 -1.338 1.281; Cl 1.129 1.105 -1.632"}}, {"species": "HfMeCl3⁻", "spin": "doublet", "⟨S²⟩_in_ωB97M-V": 0.75, "starts_relaxed": {"by the learned potential": 20, "by DFT": 8}, "in_ωB97X-D3(BJ)": {"parts": [{"part": "Hf", "count": 1, "Hirshfeld_charge_e": 0.36, "Hirshfeld_spin": 0.84}, {"part": "Me", "count": 1, "distances_Å": {"Hf–C": 2.248}, "Hirshfeld_charge_e": -0.33, "Hirshfeld_spin": 0.04}, {"part": "Cl", "count": 3, "distances_Å": {"Hf–Cl": 2.439}, "Hirshfeld_charge_e": -0.36, "Hirshfeld_spin": 0.04}], "angles_degrees": {"C–Hf–Cl": [94, 135], "Cl–Hf–Cl": [99, 147]}, "zero_point_energy_eV": 1.007, "harmonic_wavenumbers_cm⁻¹": "64 78 92 96 132 178 301 312 312 426 504 538 1166 1439 1443 2980 3073 3113", "atoms_Å": "Hf 0.000 0.000 0.000; C 0.571 -2.063 -0.687; H -0.289 -2.697 -0.930; H 1.258 -2.062 -1.541; H 1.100 -2.540 0.156; Cl -1.167 1.892 -1.003; Cl -1.778 -0.809 1.446; Cl 2.275 0.842 -0.148"}}], "run_times": ["ωB97X-D3(BJ) relaxations of a neutral species, with its vibrations, and its single points in four functionals and with spin–orbit coupling, and its ions at that structure, its Hartree–Fock orbitals and its dipole in small fields, in PySCF (8 atoms): 742 s on 8 vCPUs (AMD EPYC).", "CCSD(T) in a quadruple-zeta basis, in PySCF, 18 runs (4 to 8 atoms): 78 to 3,337 s each on 16 vCPUs (AMD EPYC, Intel Xeon).", "search over the ions' shapes, conformers and spins, with the learned potential OrbMol-v2, 4 runs (4 to 8 atoms): 16 to 39 s each on 4 vCPUs (AMD EPYC).", "ωB97X-D3(BJ) relaxations of a cation, with its vibrations, and its single points in four functionals and with spin–orbit coupling, in PySCF (8 atoms): 806 s on 8 vCPUs (AMD EPYC).", "ωB97X-D3(BJ) relaxations of an anion, with its vibrations, and its single points in four functionals and with spin–orbit coupling, in PySCF (8 atoms): 849 s on 8 vCPUs (AMD EPYC).", "ωB97X-D3(BJ) relaxations of a neutral species, with its vibrations, and its single points in four functionals and with spin–orbit coupling, and its ions at that structure, its Hartree–Fock orbitals and its dipole in small fields, in PySCF, 4 runs (1 to 7 atoms): 20 to 636 s each on 4 vCPUs (AMD EPYC).", "ωB97X-D3(BJ) relaxations of a cation, with its vibrations, and its single points in four functionals and with spin–orbit coupling, in PySCF, 4 runs (1 to 7 atoms): 14 to 760 s each on 4 vCPUs (AMD EPYC).", "ωB97X-D3(BJ) relaxations of an anion, with its vibrations, and its single points in four functionals and with spin–orbit coupling, in PySCF, 4 runs (1 to 7 atoms): 13 to 967 s each on 4 vCPUs (AMD EPYC, Intel Xeon).", "CCSD(T) in a quadruple-zeta basis, in PySCF, 6 runs (1 to 4 atoms): 6 to 14 s each on 4 vCPUs (AMD EPYC)."]}